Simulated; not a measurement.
{"formula": "YZnPO", "space_group": "R-3m", "property": "point defect", "of": {"defect": "P on O's site"}, "method": {"name": "r²SCAN supercell at one k-point, searched from several starting structures in PBEsol, corrected for its size, and set against HSE06's band edges", "program": "VASP 6.6.1, with our DFT code for the band edges and the permittivity, and pydefect 0.10.1 for the correction", "known_error": "This sort of defect wasn't checked systematically, but donors' levels deeper than 0.1 eV were 0.4 eV from measured ones on average, and anion vacancies' 0.6 eV; formation energies were 0.5 eV off for Schottky and Frenkel pairs, nearly all in halides, and a like calculation of neutral oxygen vacancies was 0.8 eV off."}, "notes": ["Charges from +1 to −1 were calculated, in a supercell of 56 atoms whose images lie 10.3 Å apart. There, at one mean-value k-point, away from Γ, VASP relaxed nine defect structures with PBEsol, and then, with r²SCAN, the best at each charge that the defect held. A relaxation stops, often at its first step in the second functional, once it is predicted to gain under 4 meV more in the first or 8 meV in the second, and that gain is counted. One that runs out of steps may have up to 50 meV left. The size correction (after Kumagai and Oba) uses a static permittivity of 16 to 21 by axis.", "O₂ is taken as no richer than at 1000 K and 1 bar, and all else is at 0 K.", "Only the nearest neighbours are listed, so longer bonds may be left out.", "The remaining notes are on the crystal's structure and ground state.", "The gap in r²SCAN is typically 20 to 30% too narrow, by our tests."], "caution": "The crystal's structure or ground state is in some doubt; see the notes after the results.", "structure": {"cell": {"a": 3.875, "c": 30.299}, "sites": [["Y", "6c", 0, 0, 0.1203], ["Zn", "6c", 0, 0, 0.3037], ["P", "6c", 0, 0, 0.3877], ["O", "6c", 0, 0, 0.1945]], "relaxed_in": "r²SCAN", "starting_structure": "a calculated one from the Materials Project"}, "values": {"host_band_gap_eV": 2.04, "stable_charges": [0, -1], "transition_levels": [{"charges": "0/-1", "above_valence_band_eV": 0.02, "below_conduction_band_eV": 2.02, "kind": "shallow acceptor"}], "formation_energy_with_fermi_level_at_valence_band_top_eV": {"+1": 3.58, "0": 3.12, "-1": 3.14}, "formation_energy_with_fermi_level_in_mid_gap_eV": 2.12, "growth_for_these_energies": {"favours_the_defect": "most", "chemical_potentials_from_elements_at_0_K_eV": {"P": -0.37, "O": -4.36}, "in_equilibrium_with": ["solid YZn₃P₃ from the Materials Project", "solid YP from the Materials Project", "solid ZnP₂ from the Materials Project"]}, "opposite_growth": {"chemical_potentials_from_elements_at_0_K_eV": {"P": -0.69, "O": -4.03}, "in_equilibrium_with": ["elemental Zn", "solid Y₂O₃ from the Materials Project", "solid Zn₃P₂ from the Materials Project"], "adds_to_formation_energy_eV": 0.65}}, "ground_state": {"method": "r²SCAN", "program": "our DFT code", "energy_above_hull_meV_per_atom": 0, "magnetic_order": "none"}, "notes_on_the_results": {"notes": ["Aligned by the mean electrostatic potential, HSE06's valence-band top lies 0.29 eV below r²SCAN's, and its conduction-band bottom 0.18 eV above r²SCAN's, whose gap is 1.57 eV with the supercell's settings. Unless it is said below, a deep level stays put while those edges move, so its depth changes by that edge's shift.", "The level (0/−1) is shallow: no deeper state of its hole was found by a search that began in PBEsol, and a hydrogen-like model with a calculated band mass of 0.53 free-electron masses binds it by roughly 0.023 eV. No positive state was found to be stable in the gap (though the crossing (+1/−1) lies only 0.22 eV inside the valence band).", "At a charge of −1, it has 1 Zn at 2.46 Å and 4 Y at 2.56 to 2.60 Å, where O had 4 Y at 2.25 to 2.31 Å, and one Zn atom has moved 0.8 Å towards the defect's site.", "At a charge of +1 it or the atoms near it can rearrange, but the best such structure that was found misses being stable by 0.46 eV where it comes nearest: it has 1 O at 1.80 Å and 1 Y at 2.50 Å, where O had 4 Y at 2.25 to 2.31 Å (of which 3 Y are now 2.58 to 2.74 Å away), and lies 0.4 Å off the site.", "The remaining notes are on the crystal's structure and ground state.", "Learned potentials relaxed some other structures of this formula and put them higher, and DFT didn't calculate them, so one may still be lower."]}, "run_times": {"this_property": ["Our DFT code, r²SCAN single point (8 atoms, 100 k-points): 6 s on 4 vCPUs (AMD EPYC).", "Our DFT code, HSE06 single point with band energies (8 atoms, 100 k-points, bands at 2 k-points): 32 s on 16 vCPUs (AMD EPYC).", "Our DFT code, r²SCAN single point with band energies (8 atoms, 169 k-points, bands at 4 k-points): 7 s on 4 vCPUs (AMD EPYC).", "Our DFT code, r²SCAN DFPT Γ-point phonons, permittivity and Born charges with their ground state (8 atoms, 121 k-points, further k-points of its own for the field's response): 25 s on 16 vCPUs (AMD EPYC).", "pydefect, finite-size charge corrections, 9 runs: 2 to 3 s each on 4 vCPUs (AMD EPYC), summing to 26 s.", "Its runs, timed or not, include those on the perfect crystal, and any on an element, but not those behind its hull of competing phases."]}}